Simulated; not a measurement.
{"formula": "Ni2SnP", "space_group": "Pnma", "property": "surface energy and work function", "of": {"face": "(2 0 1)", "termination": "Sn, with Ni at 0.20 Å beneath it as cut"}, "method": {"name": "r²SCAN on a slab", "program": "dft", "known_error": "In our r²SCAN tests, work functions were 0.2 eV too low on average and up to 0.7 (37 faces of 16 crystals), and five elements' mean surface energies within 21% of measurement; compounds' are untested."}, "notes": ["The slab has no spin, so any moment that Ni would take up at the face is left out.", "The surface stress is rough: in our test on one face of a metal, it went from 0.8 to 1.9 N/m with the mesh and the thickness.", "The cut breaks 13.7 Ni–Sn (2.59 to 2.67 Å), 10.3 Ni–Ni (2.63 to 2.72 Å), 6.9 Ni–P (2.18 to 2.28 Å) and 6.9 Sn–Sn (3.29 Å) bonds per nm², for the two new faces together.", "The slab is bare and stoichiometric. A learned potential (PET-OMat) chose its cut and starting positions, from which r²SCAN relaxed it, with its middle held. A reconstruction may have been missed, and no other thickness was tried.", "The values leave out spin–orbit coupling."], "values": {"surface_energy_J_per_m2": 1.24, "work_function_eV": 4.71, "tensile_surface_stress_averaged_over_directions_N_per_m": 2.7, "outer_atoms_move_out_from_slab_middle_A": {"Sn": -0.04}}, "structure": {"cell": {"a": 12.931, "b": 3.555, "c": 5.046}, "sites": [["Ni", "4c", 0.0795, 0.25, 0.014], ["Ni", "4c", 0.1133, 0.25, 0.5004], ["Sn", "4c", 0.2941, 0.25, 0.2892], ["P", "4c", 0.4577, 0.25, 0.7862]], "relaxed_in": "r²SCAN", "starting_structure": "a calculated one from the Materials Project", "slab": {"atoms": 48, "thickness_A": 11.9, "surface_cell": {"a": 3.56, "b": 16.4, "gamma": 90.0}}}, "ground_state": {"method": "r²SCAN", "program": "dft", "energy_above_hull_meV_per_atom": 0, "magnetic_order": "none"}, "run_times": {"this_property": ["The learned potential PET-OMat, first guess at the structure, which DFT may not use (16 atoms): 8 s on 4 vCPUs (Intel Xeon).", "The learned potential PET-OMat, screening and relaxations of candidate slabs, 3 runs (at most 112 atoms): from 69 s (1 face) to 5.0 min (13 faces) on 16 vCPUs, summing to 7.6 min.", "r²SCAN relaxation in a fixed cell (16 atoms, 88 k-points, cell with vacuum, 6 steps): 2.2 min on 4 vCPUs (Intel Xeon Platinum 8488C).", "r²SCAN relaxation in a fixed cell, 2 runs (48 atoms, 33 k-points, cell with vacuum): 71 s (6 steps) and 84 s (5 steps) on 16 vCPUs.", "r²SCAN single point, 2 runs (16 atoms): 86 s (176 k-points, cell with vacuum) and 2.1 min (1,056 k-points) on 4 vCPUs (Intel Xeon 6975P-C).", "r²SCAN single point, 4 runs: from 26 s (16 atoms, 1,040 k-points) to 1.9 min (48 atoms, 80 k-points, cell with vacuum) on 16 vCPUs (AMD EPYC), summing to 4.4 min.", "Together these used 4.3 vCPU-hours.", "These runs were for 3 cuts of its faces together."]}}